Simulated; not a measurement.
{"material": "amorphous Ca₈₀Al₂₀", "nominal_atomic_percent": {"Al": 20.0, "Ca": 80.0}, "how_its_cells_were_made": "The learned potential PET-MAD-S 1.6 cooled 6 melts of about 100 atoms (starting temperature 1400 to 1600 K) at 15 to 18 K/ps, with its pressure corrected to DFT's, to 45% of their starting temperature, and then to 300 K in a few ps. VASP, in r²SCAN at one k-point, without spin, then relaxed each glass's atoms and volume at 0 K. So fast a quench leaves more disorder than a real glass has, and the composition may really crystallise or unmix.", "cell": "Number 1 of 6. One cell's values scatter about the glass's.", "atoms_in_the_cell": {"Al": 20, "Ca": 80}, "structure": {"method": "A learned potential's quench, relaxed in r²SCAN by VASP.", "cubic_cell_side_angstrom": 15.516, "positions_angstrom": {"Al": [[3.88, 1.22, 0.33], [7.76, 14.47, 2.49], [1.26, 13.02, 2.79], [12.49, 5.76, 10.97], [9.7, 14.51, 4.82], [5.92, 14.94, 0.2], [6.04, 1.79, 14.44], [1.95, 8.52, 5.61], [8.02, 14.15, 6.88], [9.72, 12.1, 6.14], [1.51, 10.76, 4.3], [7.02, 0.14, 4.77], [3.61, 12.29, 3.99], [5.7, 13.57, 10.3], [8.15, 14.37, 9.52], [14.73, 5.87, 12.35], [1.1, 10.6, 10.01], [2.48, 10.9, 1.7], [10.02, 7.52, 15.1], [13.52, 4.08, 6.35]], "Ca": [[9.98, 4.91, 1.57], [11.79, 9.57, 5.21], [15.46, 15.08, 12.03], [14.34, 10.95, 2.64], [8.65, 13.36, 15.27], [4.21, 15.16, 3.16], [7.34, 15.18, 12.49], [14.69, 6.86, 5.57], [7.29, 5.55, 14.92], [0.72, 2.61, 5.92], [14.03, 1.24, 8.69], [1.27, 3.45, 11.72], [9.68, 11.59, 2.98], [3.86, 4.1, 14.32], [6.06, 1.1, 9.18], [4.6, 5.97, 1.98], [5.6, 6.82, 11.65], [1.2, 7.92, 2.51], [14.8, 13.12, 8.86], [13.54, 11.67, 11.96], [1.61, 11.25, 13.13], [10.97, 14.41, 8.32], [2.69, 13.26, 10.14], [7.75, 4.94, 8.46], [15.19, 0.18, 2.84], [8.07, 8.27, 2.07], [13.13, 2.88, 12.15], [6.49, 3.34, 11.86], [4.84, 14.26, 6.94], [0.43, 5.29, 15.3], [7.2, 11.52, 8.34], [9.54, 1.69, 3.2], [12.37, 5.57, 14.4], [9.17, 1.93, 14.73], [2.74, 13.82, 0.12], [3.83, 4.46, 9.1], [10.87, 5.31, 5.16], [9.6, 5.29, 12.02], [11.46, 14.42, 1.97], [5.73, 11.85, 1.44], [1.97, 7.3, 12.26], [4.55, 9.22, 3.92], [7.76, 9.38, 13.91], [3.99, 8.85, 15.12], [12.29, 7.73, 1.98], [7.13, 5.27, 4.61], [8.86, 1.72, 6.78], [9.24, 12.12, 11.57], [6.34, 2.39, 2.01], [4.88, 2.43, 5.77], [4.45, 10.14, 10.64], [15.1, 10.14, 6.98], [11.45, 3.75, 8.65], [0.82, 1.53, 14.98], [5.33, 7.79, 7.49], [3.19, 11.0, 7.1], [12.76, 13.15, 5.36], [14.99, 4.96, 9.01], [14.58, 13.33, 15.43], [1.93, 7.79, 8.62], [8.48, 8.83, 5.95], [11.31, 8.52, 12.29], [9.72, 1.46, 10.7], [11.39, 10.82, 8.64], [2.26, 1.02, 8.89], [11.66, 14.76, 13.23], [12.75, 1.98, 0.43], [5.36, 12.39, 13.31], [3.79, 0.48, 12.54], [12.44, 1.33, 5.31], [11.39, 10.75, 15.2], [2.92, 5.68, 5.37], [8.44, 8.4, 9.89], [14.01, 4.18, 3.08], [14.66, 8.77, 14.5], [6.76, 12.28, 4.75], [14.35, 8.44, 10.43], [1.2, 13.99, 5.77], [11.73, 7.15, 8.22], [2.36, 3.07, 2.48]]}}, "density": {"method": "The volume that VASP's r²SCAN gave after the learned potential's quench.", "known_error": "Against 31 measured amorphous metals it was 3% high on average, and its root-mean-square error in a change was 9%.", "g_per_cm3": 1.67}, "resistivity": {"method": "Calculated by the Kubo–Greenwood formula, in r²SCAN without spin, by our plane-wave PAW DFT code, at 500 eV on a shifted 3×3×3 mesh. The formula's delta function is broadened to a half-width of 0.1 eV at 1/e of its height. The conductivity is averaged over the axes. The structure is VASP's relaxed one, with no thermal motion, so the temperature enters only by the Fermi function. Spin–orbit coupling, localisation beyond the cell, and a real sample's impurities, voids and surfaces are left out.", "known_error": "It narrowly missed our bar on 93 measured amorphous metals with under 40% of Mn, Fe and Co. It was about 10% low on average, and the root-mean-square error of the logarithm was 26% (32% among films), against 53% for one constant. By a split made afterwards, the 71 that are based on transition metals give 21% against 28%, with 83% of clearly different pairs in the right order, where our bar is 85%. All ten that measure over 300 µΩ cm came out at 0.4 to 0.7 of that. Only one of the 93 held nitrogen, and none was a boride or phosphide of an early transition metal.", "cautions": ["Some of these results are doubtful; see the notes after them."], "at_300_k_microohm_cm": 117.0, "at_other_broadenings_microohm_cm": {"0.05 eV": 117.0, "0.2 eV": 126.0, "0.4 eV": 158.0}, "notes_on_the_results": {"cautions": ["In this cell, the program found no broadening at which the conductivity is level at 300 K.", "Among the checked alloys that were calculated at 100 to 200 µΩ cm, one constant did as well as this method (22%), so a small difference from another such alloy may not be real."]}}, "density_of_states": {"method": "Our sums over the same levels, in r²SCAN without spin, by our plane-wave PAW DFT code, each broadened by exp(−x²/s²) with s = 0.15 eV, and counting both spins.", "known_error": "It wasn't checked against measurements. A measured Sommerfeld coefficient is larger than the bare one, by the electrons' coupling to vibrations and spins.", "at_the_fermi_level_per_ev_and_atom": 0.95}, "run_times": ["r²SCAN ground state and Kubo–Greenwood sums in our DFT code (100 atoms): 485 s on 16 vCPUs (AMD EPYC)."]}